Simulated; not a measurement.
{"formula": "La4YN5", "space_group": "I4", "property": "large polarons", "method": {"name": "r²SCAN, by Fröhlich's model and Feynman's solution of it, from the band masses, the Born charges and the vibrations at Γ", "program": "dft", "known_error": "In our tests on six simple semiconductors and halides, the electrons' coupling lay within 20% of the value that follows from measurements in five (listed by Devreese, arXiv:cond-mat/0004497) and was half of it in CuCl (whose measured phonon we took from memory), and holes, edges of d or f bands and compounds of Pb, Bi or Po weren't tested."}, "notes": ["Masses are in electron masses, at the polar phonons' energy from each band edge, and α is the Fröhlich coupling. The model leaves out short-range forces, which can trap a carrier whatever its α.", "Here k is in the reciprocal vectors of the cell that is given."], "caution": "Some of these results are doubtful; see the notes after them.", "values": {"electron_frohlich_coupling": 1.05, "electron_polaron_binding_meV": 54, "electron_polaron_mass_m_e": 0.35, "hole_frohlich_coupling": null, "hole_polaron_binding_meV": null, "hole_polaron_mass_m_e": null, "mean_longitudinal_polar_phonon_meV": 52}, "structure": {"cell": {"a": 8.135, "c": 5.432}, "sites": [["La", "8c", 0.1026, 0.2982, 0], ["Y", "2a", 0, 0, 0.4945], ["N", "2a", 0, 0, 0.0728], ["N", "8c", 0.0954, 0.2893, 0.5419]], "relaxed_in": "r²SCAN", "starting_structure": "a calculated one from the Alexandria database"}, "ground_state": {"method": "r²SCAN", "program": "dft", "energy_above_hull_meV_per_atom": 31, "magnetic_order": "none"}, "notes_on_the_results": {"notes": ["ε∞ is 9.23 and ε₀ is too large to be sure of, and 1/ε∞ − 1/ε₀, as a mean over directions, is 0.108. The longitudinal polar modes that screen most lie between 30 and 62 meV.", "Electrons, at the zone-boundary point k = (1, 0, 0): the conductivity mass is 0.28, and α uses ⟨√m⟩² = 0.32. Summed over the polar modes, α is 1.05, and with a mean phonon of 51 meV the length √(ħ/2mω) is 15.3 Å. The polaron is bound by 54.0 meV, and its mass is 0.35. With the band's anisotropy, the coupling is taken to add to the polaron's mass as α = 1.21 would in a round band. By direction and band, the masses run from about 0.19 to 1.2 or more, so one mass stands for them only roughly.", "Holes, at the zone-boundary point k = (1, 0, 0): the conductivity mass is 0.58, and α uses ⟨√m⟩² = 0.67, over 3 bands. Summed over the polar modes, α is 1.48, and with a mean phonon of 52 meV the length √(ħ/2mω) is 10.5 Å. The polaron is bound by 78.1 meV, and its mass is 0.77. By direction and band, the masses run from about 0.30 to 1.4 or more, so one mass stands for them only roughly. None of these numbers for the holes counts as a value, since in r²SCAN another valley at the zone-boundary point k = (0.5, 0.5, 0), or a flat stretch of the band, lies within 0.05 eV of their edge, and the model leaves that out.", "The lowest vibration at Γ, at 24 cm⁻¹, is too near zero to tell whether the crystal would distort.", "With so narrow a calculated gap, ε∞ and a light band's mass can be far off, and the polarons' values with them.", "The remaining notes are on the crystal's structure and ground state.", "At its size, the gap in r²SCAN is typically 20 to 40% too narrow, by our tests, and can be under half the real one."]}, "run_times": {"this_property": ["r²SCAN DFPT Γ-point phonons, permittivity and Born charges with their ground state (10 atoms, 256 k-points, further k-points of its own for the field's response): 2.0 min on 16 vCPUs (Intel Xeon).", "r²SCAN DFPT Γ-point phonons with their ground state (10 atoms, 864 k-points): 2.1 min on 16 vCPUs (Intel Xeon).", "r²SCAN single point with band energies, 5 runs (10 atoms, 160 k-points): from 14 s (bands at 1 k-point) to 23 s (bands at 49 k-points) on 4 vCPUs (Intel Xeon), summing to 81 s.", "Together these used 71 vCPU-minutes."]}}